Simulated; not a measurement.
{"formula": "Zr4Ge3Si", "space_group": "Pm", "property": "optical response and colour of a metal", "method": {"name": "r²SCAN", "program": "dft", "known_error": "In our tests on 21 metals, its reflectance near 633 nm missed the measured one by 4 percentage points in the median, but by 19 to 28 in copper, TiN and AuAl₂, and in an earlier test by 38 in VN."}, "notes": ["The spectrum is that of independent particles, without local fields or spin–orbit coupling. The free electrons' damping isn't calculated, but taken as 0.1 eV. The transitions between bands are smeared by 0.1 eV, and their lifetimes, which would smooth peaks and dips, are left out.", "A reflectance is a flat surface's at normal incidence, and the colour is that of its mirror reflection in daylight. They and ε are means over polarisations. The film is free-standing and has that mean ε, and the sunlight is AM1.5G. The sphere is far smaller than the wavelength, and a value for a range is a mean over photon energy.", "The lowest plasmon is taken as the first energy at which ε₁ rises through zero with an ε₂ under 2, or under 5 if that zero is sharp. The strongest peak of energy loss can lie far higher. Over 8 eV ε₁ often grazes zero, so the plasmon can be many eV wide, and another zero could have counted. Its energy hasn't been tested against measurement."], "values": {"unscreened_plasma_energy_of_free_electrons_eV": 2.46, "polarisation_of_plasmon_and_onset": "none, as they are those of the mean ε", "lowest_plasmon_eV": 17.71, "interband_onset_eV": null, "reflectance_percent": {"450 nm": 44, "550 nm": 46, "633 nm": 51, "650 nm": 52}, "permittivity_at_633_nm": {"ε1": 1.3, "ε2": 18}, "interband_ε2": {"0.5 eV": 68, "0.75 eV": 52, "1 eV": 38, "1.25 eV": 31, "1.5 eV": 25, "2 eV": 18, "3 eV": 14, "5 eV": 12}, "colour_CIELAB": {"L*": 74, "a*": 2, "b*": 3, "C*": 4}, "sunlight_absorbed_by_an_opaque_piece_percent": 46, "daylight_through_a_10_nm_film_percent": 28, "width_of_hyperbolic_range_eV": 0.0, "absorption_of_a_small_sphere_in_water_um2_per_um3": {"400 to 700 nm": 14, "700 to 1350 nm": 5.2}, "mean_interband_ε2_from_800_to_2500_nm": 41}, "structure": {"cell": {"a": 5.386, "b": 3.877, "c": 7.089, "beta": 90.18}, "sites": [["Zr", "1a", 0, 0, 0], ["Zr", "1a", 0.2386, 0, 0.5112], ["Zr", "1b", 0.4924, 0.5, 0.8562], ["Zr", "1b", 0.7383, 0.5, 0.3608], ["Ge", "1a", 0.5216, 0, 0.1338], ["Ge", "1a", 0.7253, 0, 0.6378], ["Ge", "1b", 0.2157, 0.5, 0.2307], ["Si", "1b", 0.0124, 0.5, 0.7276]], "relaxed_in": "r²SCAN", "starting_structure": "a calculated one from the Open Quantum Materials Database"}, "ground_state": {"method": "r²SCAN", "program": "dft", "energy_above_hull_meV_per_atom": 5, "magnetic_order": "none"}, "notes_on_the_results": {"notes": ["The mean ε₁ first rises through zero at 0.32 eV, but with an ε₂ of 102 that is too damped to count as a plasmon. The lowest zero that is sharp, or has little loss, is the plasmon at 17.71 eV.", "The mean ε₂ of the transitions between bands is already over 1 at 0.3 eV, the lowest energy that is looked at, so no onset is given. A clear window, in which it stays under 1 just above the plasmon, is looked for only where the plasmon lies under 5 eV.", "At 633 nm, depending on the polarisation, the reflectance runs from 49 to 54%, a contrast of 5 points.", "The absorption of a small sphere of it in water has no strong, clear peak between 0.5 and 5 eV, but rises to 39 μm² per μm³ by 5 eV. The sphere's plasmon needs ε₁ near −3.5 and a small ε₂.", "From 0.74 eV to 1.77 eV, ε₁ is negative for one polarisation and positive for another, and that is the widest of several such stretches. But to count as hyperbolic it has to be larger in size than ε₂ in both, and no such range is 0.05 eV wide. Within that stretch it comes nearest at 1.27 eV, where ε is −5.7 + 34i along b and 4.9 + 30i at 29° from c."]}, "run_times": {"this_property": ["r²SCAN single point with independent-particle optics (8 atoms, 384 k-points, 96-point k-mesh for the optics, 112 bands, k·p interpolation between the k-points): 94 s on 4 vCPUs (AMD EPYC)."]}}